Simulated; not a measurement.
{"formula": "EuCrF5", "space_group": "P2_1/c", "property": "magnetic ground state among collinear orders", "method": {"name": "r²SCAN+U (U = 1 eV on Cr)", "program": "dft", "known_error": "On oxides and halides with a U in our tests, it told rightly whether a magnet has a net moment or is an antiferromagnet in 158 of 184, missed measured ordered moments by 0.3 μB on average, and gave an order to 10 of 11 that really have none. Its competing phases and elements may have used any of our builds. Put on one zero, their energies agreed within 0.13 meV per atom in nine of ten, but about one magnetic run in fifty ended in another state."}, "notes": ["The moments are spins alone, and a site's is that within a sphere whose radius is about 0.4 of its atom's shortest bond.", "The polarisation is averaged over about 0.1 eV.", "r²SCAN can make the volume of a compound of divalent Eu 5% too small."], "caution": "Some of these results are doubtful; see the notes after them.", "structure": {"cell": {"a": 5.526, "b": 10.444, "c": 7.906, "beta": 110.37}, "sites": [["Eu", "4e", 0.0342, 0.0215, 0.2577], ["Cr", "4e", 0.3787, 0.2453, 0.596], ["F", "4e", 0.085, 0.1259, 0.5478], ["F", "4e", 0.1407, 0.1111, 0.0053], ["F", "4e", 0.3437, 0.2077, 0.3363], ["F", "4e", 0.3339, 0.6439, 0.3597], ["F", "4e", 0.4064, 0.5999, 0.8181]], "relaxed_in": "r²SCAN+U (U = 1 eV on Cr)", "starting_structure": "a guess, made by putting other elements into another crystal's structure, and relaxing or resizing it with learned potentials"}, "values": {"magnetic_order": "ferromagnetic", "kind_of_order_is_decided_in_this_method": false, "net_moment_μB_per_formula_unit": 10.0, "magnetisation_T": 1.09, "site_moments_μB": {"Eu": 6.46, "Cr": 2.65}, "spin_polarisation_at_fermi_level_percent": 100, "whole_band_gap_of_the_insulating_spin_eV": 7.66, "list_of_orders": [{"order": "parallel spins", "energy_meV_per_magnetic_atom": 0}, {"order": "spins opposed in none of the Cr–Cr pairs at 3.95 Å, none at 5.53 Å, none at 5.64 Å and half of the Eu–Eu pairs at 3.98 Å", "energy_meV_per_magnetic_atom": 3.1}, {"order": "spins opposed in none of the Cr–Cr pairs at 3.95 Å, all at 5.53 Å, none at 5.64 Å and all of the Eu–Eu pairs at 3.98 Å", "energy_meV_per_magnetic_atom": 3.8}, {"order": "Cr opposed to Eu", "energy_meV_per_magnetic_atom": 11.6}, {"order": "spins opposed in all of the Cr–Cr pairs at 3.95 Å, none at 5.53 Å, all at 5.64 Å and all of the Eu–Eu pairs at 3.98 Å", "energy_meV_per_magnetic_atom": 55}]}, "ground_state": {"method": "r²SCAN+U", "program": "dft", "energy_above_hull_meV_per_atom": 33}, "notes_on_the_results": {"notes": ["By their coarse meshes of k-points, the list's energies can be several meV off.", "The lowest calculated mixture of competing phases rests on the fitted energy of Cr, with which that metal's compounds are usually off by 0.1 eV for each of its atoms, and seldom by over 0.3. Alloys and other metal-rich compounds of Cr are left out in r²SCAN+U, and one of them might lower the mixture.", "The magnetic order is undecided, since the lowest states are too close to rank with confidence. One of them has a net moment of 6.7 μB per formula unit, and the values are for another. The pairs of Cr spins that F bridges at over 140° are Cr–F–Cr at 3.95 Å (153°).", "This is the lowest state found from 53 collinear starts. The list's distances and energies, per Eu or Cr atom, are from rougher runs with fewer k-points, on the structure relaxed from parallel spins. With the full k-points, and relaxed only where that promised a gain, the best other state lies 3.1 meV per Eu or Cr atom higher. The list leaves out further states, from +4.9 up.", "The electrons with a U may settle in several states, and this is the lowest that a search found in this cell.", "It is a half-metal, with its gap in the minority spin. r²SCAN puts europium's filled 4f states too high, which often closes a gap, and then makes its magnetic order and spin polarisation unreliable. In that functional the crystal's electrons nearly fill whole bands, so the real one may well be a semiconductor."]}}